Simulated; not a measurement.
{"fragment": "I", "formula": "I", "covered_by": "Si*, 12 in the cell, or 7.6 a nm²", "face": "IrSi(011)", "about": "Part of a network of reactions for the thermal atomic layer deposition of IrSi on itself. The slab was cut from the crystal at rev-vdW-DF2's lattice (a = 5.556, b = 3.295, c = 6.265 Å), and is 7.4 Å thick, with its lowest 50% of atoms held and Si outermost. In rev-vdW-DF2 it had the lowest surface energy, by only 1 to 3%, of 38 endings of 9 low-index faces that aren't polar, each in its smallest cell, at chemical potentials midway between those of the film's equilibria with its two neighbouring solids. In rev-vdW-DF2's tests of this slab with Cl, CO and an adatom, a finer k-mesh than the energies' moved an energy of adsorption by up to 0.03 eV (1.6%), and more held layers by 0.07 eV (4.1%), where the percentages are of those energies' mean size.", "method": "Plane-wave PAW DFT in our DFT code. rev-vdW-DF2 made the structures and vibrations, from starts that learned potentials proposed, and r²SCAN+rVV10, optB88-vdW and RPBE are single points on those structures. optB88-vdW is close kin to rev-vdW-DF2, so their agreement shows little. RPBE has no dispersion, so it binds large fragments too weakly, to the slab and to each other. A star marks what is adsorbed. Energies are electronic, with no zero-point energy unless they say so. PET-MAD ran with D3 dispersion. The slab is Ir48Si48, with its lowest 48 atoms held, in a cell of 1.57 nm² by 25 Å, with a dipole correction. Its k-mesh is 2×2 shifted for structures and 2×2 shifted for energies, which are extrapolated from a Gaussian smearing of 0.2 eV. Each energy had a search for lower electronic states. rev-vdW-DF2's also tested for a magnet, and the other methods have spin only where it found one. In a bond or a structure the slab's atoms are marked (s) and the layer's (l), and z is from the slab's highest atom under the layer alone. Atoms count as bonded within 1.22 times the sum of their covalent radii plus 0.1 Å, and hollows of different stacking aren't told apart. Wavenumbers are with the slab held still, so by the reduced mass the stretch of a bond to one of its atoms is too low, by up to about half where that atom is much the lighter. The layer is held still too, so the stretch of a heavy atom's bond to one of its light atoms can be several times too low. The layer serves as the surface. Its atoms stay near their places in the lowest arrangement found in which all touch the slab, and none of the slab's moves by over about 1.8 Å. Each energy is taken against that layer alone. Whatever the equation names is added to the whole layer. Whether such a layer would form, or last at a process's temperature, isn't tested here.", "the_layer_alone_in_rev-vdW-DF2": {"copies_by_their_bonds": {"Si to 2 Ir and 1 Si": 8, "Si to 2 Ir": 4}, "contacts_of_bonding_length_between_copies": {"Si–Si": 12}}, "known_errors": ["Against 9 binding energies of H, O and small molecules on Ru, Rh and Ir, derived from measurements, the mean absolute error was 0.33 eV (29% of the mean size) in rev-vdW-DF2, 0.49 (43%) in r²SCAN+rVV10, 0.33 (29%) in optB88-vdW and 0.29 (25%) in RPBE. In rev-vdW-DF2, all of them were too strong. RPBE's error is mostly that of NH₃ and two alkanes, which it binds too weakly or not at all. In rev-vdW-DF2, 7 differences between them of over 0.2 eV (0.61 on average) were 25% off, and 100% had the right sign. So rev-vdW-DF2 missed our pass mark (0.2 eV and 25%, with differences under 50% off and 85% right in sign). Trends between faces are barely tested. No measured case had a halogen, a precursor or a large ligand, or was on Mo or a compound.", "That check is of clean faces. Among spectators only two values were checked, water's binding among O on Ru and CO's barrier to burning among O on Rh (with 0.44 of a layer, against the measured 0.5), and the mean absolute error was 0.18 eV (20% of the mean size) in rev-vdW-DF2, 0.33 (37%) in r²SCAN+rVV10, 0.18 (21%) in optB88-vdW and 0.27 (30%) in RPBE. These are too few for a pass.", "A lower arrangement may exist. A fragment that is no step's reactant has seldom had such a start.", "Of 161 random states and tops on covered faces, a search twice as long from another seed found one lower by over 0.1 eV for 29 (18%), by 1.12 eV at most, and only a higher one for 25. It found one for 1 of the 2 that had none.", "In 14 random cases with no spin in the narrower cells, VASP's r²SCAN+rVV10 gave the saddles' heights over their two ends within 0.008 eV of this program's on average (1.0% of their mean size), and 0.04 eV at worst."], "search": "The learned potential PET-MAD relaxed 32 starts. Another learned potential relaxed the lowest again, with more starts. DFT relaxed 5 of the proposed structures.", "reaction": "I(g) → I*", "its_energy_eV": {"covered": {"rev-vdW-DF2": -2.56, "r²SCAN+rVV10": -2.69, "optB88-vdW": -2.59, "RPBE": -2.09, "range": "0.60 eV, 24% of their mean size (0.13 eV without RPBE)", "signs": "agree"}, "clean": {"rev-vdW-DF2": -2.56, "r²SCAN+rVV10": -2.67, "optB88-vdW": -2.56, "RPBE": -2.14}}, "rise_from_the_clean_face_eV": {"rev-vdW-DF2": -0.01, "r²SCAN+rVV10": -0.01, "optB88-vdW": -0.04, "RPBE": 0.05, "range": "0.09 eV, of values near zero (0.03 eV without RPBE)", "signs": "differ, but only by RPBE's"}, "in_rev-vdW-DF2": {"bonded": "I to 1 Si", "bonded_on_the_clean_face": "I to 1 Si", "bonds_to_the_slab_Å": {"I1–Si(l)": [2.5]}, "bader_charge_e": -0.45, "work_function_eV": {"the_layer_alone": 4.72, "with_it": 4.73}, "structure_Å": "I1 0.00 0.00 3.17; Si(l) -0.22 -1.21 0.99"}, "notes_on_the_results": {"doubts": ["I* moves an atom of the slab or the layer by 0.84 Å, so it doesn't simply lie on the face as that was cut."]}, "run_times": ["a search for a fragment's layers with the learned potential PET-MAD (132 atoms): 5,184 s on 16 vCPUs (AMD EPYC).", "anneals by molecular dynamics, and relaxations with a learned potential, and not DFT (108 atoms): 85 s on one shared H100.", "relaxations with a learned potential, and not DFT, 2 runs (108 to 109 atoms): 2 to 6 s each on one shared H100.", "rev-vdW-DF2 relaxation of a slab in our DFT code, 10 runs (108 to 109 atoms): 117 to 469 s each on 16 vCPUs (AMD EPYC, Intel Xeon).", "rev-vdW-DF2 single point on a slab in our DFT code, with a search for lower electronic states, 4 runs (108 to 109 atoms): 108 to 373 s each on 16 vCPUs (AMD EPYC, Intel Xeon).", "a search for a fragment's poses with the learned potential PET-MAD (109 atoms): 76 s on 16 vCPUs (Intel Xeon).", "r²SCAN+rVV10 single point on a slab in our DFT code, with a search for lower electronic states, 2 runs (108 to 109 atoms): 137 to 146 s each on 16 vCPUs (AMD EPYC).", "optB88-vdW single point on a slab in our DFT code, with a search for lower electronic states, 2 runs (108 to 109 atoms): 44 to 161 s each on 16 vCPUs (AMD EPYC, Intel Xeon).", "RPBE single point on a slab in our DFT code, with a search for lower electronic states, 2 runs (108 to 109 atoms): 56 to 68 s each on 16 vCPUs (AMD EPYC, Intel Xeon).", "rev-vdW-DF2 force constants of an adsorbate by finite differences in our DFT code (109 atoms): 130 s on 16 vCPUs (AMD EPYC)."]}